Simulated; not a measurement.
{"formula": "Y2VRu3", "space_group": "P6_3/mmc", "property": "Mössbauer parameters", "of": {"nucleus": "99Ru"}, "method": {"name": "r²SCAN", "program": "dft", "known_error": "In our tests its isomer shifts missed 11 measured ones by 0.06 mm/s on average, of a range of 1.9."}, "notes": ["The parameters are for atoms at rest. Velocities are for the γ ray of 89.4 keV. The coupling is eQVzz, for the excited level's tabulated quadrupole moment Q of +231 mb (Stone, IAEA, INDC(NDS)-0833, 2021).", "The isomer shift is against Ru metal, from the density at the nucleus by a straight line that is fitted to the measured shifts of 11 sites. Four of those are complex ions, which we calculated in salts of our own choice. We haven't compared this nucleus's calculated couplings with measured ones."], "structure": {"cell": {"a": 5.624, "c": 7.687}, "sites": [["Y", "4f", "1/3", "2/3", 0.0578], ["V", "2a", 0, 0, 0], ["Ru", "6h", 0.8342, 0.6684, 0.25]], "relaxed_in": "r²SCAN", "starting_structure": "a guess, made by putting other elements into another crystal's structure, and relaxing or resizing it with learned potentials"}, "values": {"sites": {"Ru": {"isomer_shift_mm_per_s": 0.11, "quadrupole_coupling_mm_per_s": 1.02, "Vzz_1e21_V_per_m2": 13.1, "asymmetry": 0.06, "Vzz_axis": "along c"}}}, "ground_state": {"method": "r²SCAN", "program": "dft", "energy_above_hull_meV_per_atom": 0, "magnetic_order": "none"}, "notes_on_the_results": {"notes": ["By Löwdin's projections, Ru's d orbitals hold 7.42 electrons, and dxy + dx²−y² − (dxz + dyz)/2 − dz² is −0.16, with z along the axis of Vzz. These counts move charge from anions to cations, so they compare only between sites with like neighbours, and to about 0.03 electron. A positive imbalance makes Vzz more positive, but uneven p orbitals, which aren't counted, often outweigh it."]}, "run_times": {"this_property": ["r²SCAN single point with electric field gradients (12 atoms, 1,296 k-points): 11 s on 16 vCPUs (AMD EPYC).", "r²SCAN single point with electric field gradients (12 atoms, 567 k-points): 19 s on 4 vCPUs (AMD EPYC).", "r²SCAN single point (12 atoms, 567 k-points): 35 s on 4 vCPUs (AMD EPYC).", "Together these used 6.5 vCPU-minutes."]}}